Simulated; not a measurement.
{"material": "P6₃/mmc Ru(0001) on P6₃/mmc Pr(0001)", "family": "joints between two conductors", "design": {"substrate": "Pr", "film": "Ru", "fit": 1}, "method": "One abrupt interface between two stoichiometric slabs in vacuum, at 0 K, with the film strained to the substrate. Indices are on the axes of each space group's standard setting. Each crystal was relaxed beforehand in r²SCAN+rVV10 in VASP. The learned potential PET-MAD ranked its faces and endings, and with D3 chose the arrangement, and but for magnetic metals and some other magnets set the film's thinning and inner displacements and each slab's far face, which DFT holds as they are. r²SCAN+rVV10 in our DFT code (PAW, 480 eV, dipole correction) relaxed up to 6 Å on each side of the interface, and the same atoms of each slab alone, for up to three pairs of endings. The values are those of the pair with the highest work of separation less the cost of its two cuts, which is the potential's less what the bare slabs gain in DFT.", "check_against_measurements": {"summary": "The works were compared with published values for 30 pairs. The 6 pairs of solid elements, whose values rest on estimated surface energies, were 0.27 J/m² off (root mean square), but the 24 of a metal on a carbide, nitride or boride, mostly measured as liquid drops and then raised by 28% (the median by which the solid metals' calculated surface energies exceed their liquids' measured surface tensions), were 1.3 J/m² too high on average, and their differences hardly beat predicting none (1.15 against 1.26 J/m²). The work functions of 41 faces, nearly all of elements, were 0.31 eV off, and 0.11 eV too low on average. Works between other compounds, and the distance, are unchecked. About a fifth of the library was added after this comparison: most of its magnets, ordered alloys and semimetals, every crystal of over 24 atoms, and those with Pr, Nd or a noble gas.", "properties": {"work of separation": {"bar": "missed, with an error in a change of 1.18 J/m², against a bar of 0.45 and 1.44 for predicting no change", "least_change_taken_as_resolved": "1.45 J/m²"}, "contact potential": {"bar": "missed, with an error in a change of 0.41 eV, against a bar of 0.30 and 0.82 for predicting no change", "least_change_taken_as_resolved": "0.45 eV"}}}, "warnings": ["The 4f electrons of Pr are held in the core, as for a trivalent atom, by pslibrary's PAW files with an added f projector that was set by agreement with VASP.", "Nothing tests how far the two crystals would react in time, or whether this interface could be grown. Other faces, endings or oxygen contents can give very different values."], "caution": "Some of these results are doubtful; see the notes after them.", "substrate": {"formula": "Pr", "space_group": "P6_3/mmc", "lattice_lengths_A": [3.727, 3.727, 11.948], "face": "(0001)", "cells_in_the_ending": 1, "outer_planes_before_relaxing": "Pr, Pr at 3.0 Å", "bare_work_function_eV": 3.38}, "film": {"formula": "Ru", "space_group": "P6_3/mmc", "lattice_lengths_A": [2.699, 2.699, 4.267], "face": "(0001)", "cells_in_the_ending": 1, "outer_planes_before_relaxing": "Ru, Ru at 2.1 Å", "note": "The lattice lengths are the unstrained crystal's, and the bare levels the strained film's.", "bare_work_function_eV": 5.09}, "fit": "13 cells of Ru(0001) on 7 of Pr(0001), with [52-70] along [5-4-10], in 84.2 Å² and 106 atoms; the film is strained by +1.3% and +1.3% in the plane and −0.5% along its normal", "values": {"work_of_separation_J_per_m2": 3.6, "shortest_distance_across_A": 2.66, "contact_potential_eV": 1.71}, "standard_errors": {}, "definitions": {"work_of_separation_J_per_m2": "The energy to part the interface into two relaxed slabs, with the film still strained.", "shortest_distance_across_A": "The shortest distance between an atom of the substrate and one of the film.", "contact_potential_eV": "The film's work function less the substrate's, on the bare faces that join."}, "search": ["the learned potential PET-MAD, with D3's dispersion, relaxed 32 placings, and has a work of separation of 3.72 J/m² for this one", "Pr ends, before relaxing and in one cell of its face, in Pr, Pr at 3.0 Å", "Ru ends, before relaxing and in one cell of its face, in Ru, Ru at 2.1 Å", "the potential has no spin, and was given La in place of Pr"], "other_endings": [], "bonding": "shortest distance across 2.66 Å (Ru–Pr, the film's atom first); contacts within 1.17 times their covalent radii and 0.7 Å of both atoms' shortest: Ru–Pr 22.6 per nm² at 2.66–3.42 Å", "structure": {"cell_A": [[-1.864, 9.683, 0.0], [-7.454, -6.456, 0.0], [0.0, 0.0, 35.84]], "symbols": "Pr Pr Pr Pr Pr Pr Pr Pr Pr Pr Pr Pr Pr Pr Pr Pr Pr Pr Pr Pr Pr Pr Pr Pr Pr Pr Pr Pr Ru Ru Ru Ru Ru Ru Ru Ru Ru Ru Ru Ru Ru Ru Ru Ru Ru Ru Ru Ru Ru Ru Ru Ru Ru Ru Ru Ru Ru Ru Ru Ru Ru Ru Ru Ru Ru Ru Ru Ru Ru Ru Ru Ru Ru Ru Ru Ru Ru Ru Ru Ru Ru Ru Ru Ru Ru Ru Ru Ru Ru Ru Ru Ru Ru Ru Ru Ru Ru Ru Ru Ru Ru Ru Ru Ru Ru Ru", "substrate_atoms": 28, "positions_from_the_learned_potential_A": [[-5.59, -1.08, 7.14], [-5.58, -3.24, 9.92], [-5.37, -1.05, 12.8], [-0.92, 3.75, 15.83], [-7.45, 2.15, 7.14], [-7.44, -0.01, 9.92], [-7.26, 2.18, 12.78], [-2.74, 6.91, 15.81], [-3.72, 2.15, 7.14], [-3.72, -0.01, 9.92], [-3.5, 2.17, 12.87], [-6.52, 0.47, 15.8], [-5.59, 5.37, 7.14], [-5.58, 3.22, 9.92], [-5.38, 5.39, 12.83], [-8.24, 3.77, 15.92], [-7.45, -4.31, 7.14], [-9.31, 3.22, 9.92], [-7.24, -4.26, 12.82], [-2.73, 0.47, 15.85], [-1.86, 5.37, 7.14], [-1.85, 3.22, 9.92], [-1.63, 5.44, 12.86], [-4.59, 3.74, 15.8], [-1.86, -1.08, 7.14], [-3.72, 6.45, 9.92], [-1.67, -1.02, 12.82], [-4.57, -2.75, 15.82], [-5.48, 2.09, 28.7], [-5.62, 0.52, 26.66], [-5.48, 2.09, 24.53], [-5.64, 0.52, 22.42], [-5.49, 2.11, 20.32], [-5.58, 0.53, 18.24], [-4.33, -0.39, 28.7], [-4.48, -1.97, 26.66], [-4.33, -0.39, 24.53], [-4.48, -1.98, 22.42], [-4.36, -0.4, 20.37], [-4.49, -1.92, 18.26], [-2.76, 1.84, 28.7], [-2.9, 0.27, 26.66], [-2.76, 1.84, 24.53], [-2.89, 0.27, 22.42], [-2.75, 1.88, 20.34], [-2.9, 0.27, 18.36], [-5.05, 6.81, 28.7], [-5.19, 5.23, 26.66], [-5.05, 6.81, 24.53], [-5.2, 5.23, 22.42], [-5.05, 6.78, 20.31], [-5.21, 5.24, 18.12], [-1.61, -0.64, 28.7], [-3.62, 7.47, 26.66], [-1.61, -0.64, 24.53], [-3.62, 7.45, 22.42], [-1.58, -0.66, 20.35], [-3.68, 7.49, 18.21], [-7.49, -4.86, 28.7], [-0.18, 0.02, 26.66], [-7.49, -4.86, 24.53], [-0.17, 0.02, 22.43], [-7.48, -4.87, 20.3], [-0.24, -0.03, 18.22], [-3.9, 4.32, 28.7], [-4.05, 2.75, 26.66], [-3.9, 4.32, 24.53], [-4.05, 2.76, 22.42], [-3.91, 4.34, 20.28], [-4.02, 2.73, 18.2], [-2.33, 6.56, 28.7], [-2.47, 4.99, 26.66], [-2.33, 6.56, 24.53], [-2.47, 4.98, 22.4], [-2.32, 6.55, 20.27], [-2.48, 4.98, 18.15], [-8.2, 2.34, 28.7], [-8.35, 0.77, 26.66], [-8.2, 2.34, 24.53], [-8.35, 0.76, 22.41], [-8.2, 2.33, 20.29], [-8.35, 0.78, 18.15], [-6.63, 4.57, 28.7], [-6.77, 3.0, 26.66], [-6.63, 4.57, 24.53], [-6.77, 3.0, 22.42], [-6.63, 4.57, 20.28], [-6.74, 2.97, 18.19], [-1.18, 4.08, 28.7], [-1.32, 2.5, 26.66], [-1.18, 4.07, 24.53], [-1.31, 2.51, 22.42], [-1.18, 4.08, 20.27], [-1.31, 2.45, 18.19], [-7.06, -0.15, 28.7], [-7.2, -1.72, 26.66], [-7.06, -0.15, 24.53], [-7.21, -1.72, 22.41], [-7.07, -0.15, 20.29], [-7.18, -1.71, 18.17], [-5.91, -2.63, 28.7], [-6.05, -4.2, 26.66], [-5.91, -2.63, 24.53], [-6.05, -4.21, 22.42], [-5.93, -2.64, 20.32], [-6.08, -4.16, 18.19]], "relaxed_positions_A": [[-5.59, -1.08, 7.14], [-5.58, -3.24, 9.92], [-5.45, -1.02, 12.9], [-0.82, 3.82, 16.06], [-7.45, 2.15, 7.14], [-7.44, -0.01, 9.92], [-7.32, 2.19, 12.89], [-2.64, 7.0, 16.04], [-3.72, 2.15, 7.14], [-3.72, -0.01, 9.92], [-3.58, 2.18, 12.92], [-6.39, 0.62, 15.98], [-5.59, 5.37, 7.14], [-5.58, 3.22, 9.92], [-5.46, 5.41, 12.92], [-8.23, 3.82, 16.07], [-7.45, -4.31, 7.14], [-9.31, 3.22, 9.92], [-7.33, -4.27, 12.97], [-2.65, 0.57, 15.97], [-1.86, 5.37, 7.14], [-1.85, 3.22, 9.92], [-1.7, 5.4, 12.91], [-4.51, 3.85, 15.99], [-1.86, -1.08, 7.14], [-3.72, 6.45, 9.92], [-1.71, -1.06, 12.92], [-4.55, -2.63, 15.95], [-5.44, 2.13, 28.99], [-5.58, 0.56, 26.95], [-5.44, 2.13, 24.81], [-5.59, 0.56, 22.69], [-5.45, 2.14, 20.61], [-5.57, 0.57, 18.57], [-4.29, -0.35, 28.99], [-4.43, -1.92, 26.95], [-4.29, -0.35, 24.81], [-4.44, -1.94, 22.68], [-4.3, -0.35, 20.65], [-4.45, -1.92, 18.56], [-2.71, 1.89, 28.99], [-2.86, 0.31, 26.95], [-2.71, 1.88, 24.81], [-2.85, 0.3, 22.69], [-2.71, 1.9, 20.61], [-2.86, 0.32, 18.61], [-5.01, 6.85, 28.99], [-5.15, 5.28, 26.95], [-5.01, 6.85, 24.81], [-5.15, 5.26, 22.67], [-5.01, 6.83, 20.6], [-5.18, 5.31, 18.46], [-1.57, -0.6, 28.99], [-3.57, 7.51, 26.95], [-1.57, -0.6, 24.81], [-3.58, 7.49, 22.68], [-1.56, -0.6, 20.63], [-3.64, 7.56, 18.53], [-7.44, -4.82, 28.99], [-0.13, 0.07, 26.95], [-7.44, -4.82, 24.81], [-0.12, 0.05, 22.68], [-7.44, -4.82, 20.57], [-0.21, 0.02, 18.51], [-3.86, 4.37, 28.99], [-4.0, 2.8, 26.95], [-3.86, 4.37, 24.81], [-4.0, 2.79, 22.68], [-3.86, 4.38, 20.55], [-4.01, 2.75, 18.5], [-2.28, 6.6, 28.99], [-2.43, 5.03, 26.95], [-2.28, 6.6, 24.81], [-2.43, 5.01, 22.66], [-2.28, 6.59, 20.55], [-2.46, 5.02, 18.46], [-8.16, 2.38, 28.99], [-8.3, 0.81, 26.95], [-8.16, 2.38, 24.81], [-8.31, 0.8, 22.67], [-8.16, 2.38, 20.57], [-8.3, 0.84, 18.47], [-6.58, 4.62, 28.99], [-6.73, 3.05, 26.95], [-6.58, 4.62, 24.81], [-6.74, 3.04, 22.68], [-6.59, 4.62, 20.57], [-6.69, 3.04, 18.48], [-1.14, 4.12, 28.99], [-1.28, 2.55, 26.95], [-1.14, 4.12, 24.81], [-1.27, 2.54, 22.67], [-1.14, 4.12, 20.54], [-1.29, 2.47, 18.49], [-7.01, -0.1, 28.99], [-7.16, -1.67, 26.95], [-7.01, -0.1, 24.81], [-7.17, -1.68, 22.67], [-7.03, -0.1, 20.58], [-7.11, -1.63, 18.49], [-5.87, -2.58, 28.99], [-6.01, -4.16, 26.95], [-5.87, -2.58, 24.81], [-6.01, -4.17, 22.67], [-5.88, -2.59, 20.59], [-6.02, -4.12, 18.49]], "largest_force_eV_per_A": 0.076}, "notes_on_the_results": {"warnings": ["The joined cell has rearranged, moving an atom of Pr in Pr by 2.8 Å, and another search could end elsewhere.", "Alone, the slab of Pr has rearranged, moving an atom of Pr by 2.0 Å, much as in the joined cell. Its bare levels are that slab's, and the work is measured against it."]}, "run_times": ["structure search with the learned potential PET-MAD and D3 (106 atoms): 161 s on 16 vCPUs (AMD EPYC).", "r²SCAN+rVV10 relaxation of a slab in our DFT code, 2 runs (78 to 106 atoms): 46 to 693 s each on 16 vCPUs (AMD EPYC).", "r²SCAN+rVV10 single point of a slab in our DFT code, 2 runs (78 to 106 atoms): 42 to 242 s each on 16 vCPUs (AMD EPYC).", "r²SCAN+rVV10 relaxation of a slab in our DFT code (28 atoms): 254 s on 16 vCPUs (AMD EPYC).", "r²SCAN+rVV10 single point of a slab in our DFT code (28 atoms): 73 s on 16 vCPUs (AMD EPYC)."]}